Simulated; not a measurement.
{"formula": "Th2Ni7", "space_group": "R-3m", "property": "electric field gradients and quadrupole couplings", "method": {"name": "r²SCAN", "program": "our DFT code", "known_error": "In our tests on 74 crystals, none a known magnet or with a U, 83 quadrupole couplings lay typically 10% from the measured ones, but small ones can be far off, and in four salts with nearly degenerate d orbitals Fe's Mössbauer splittings were mostly 1.6 to 3 times too large."}, "notes": ["The gradients are for atoms at rest. Vzz is the tensor's principal value of largest size. A coupling is the size of eQVzz/h, for the isotope's tabulated quadrupole moment Q (Stone, IAEA, INDC(NDS)-0833, 2021). A site's number counts its element's sites in the structure's order.", "Spin–orbit coupling is left out, which can move the gradients at and beside Th. In our tests it moved some heavy elements' by next to nothing, and Bi's in Bi₂Se₃ by over half.", "We haven't compared a gradient at Th1 and Th2 with measurement, so the known error doesn't cover it.", "The gradients are those of the magnetic state, whose order, uneven filling of the orbitals or slight distortion can give a site a gradient or an asymmetry that the structure's symmetry forbids. Where it makes a site's atoms differ, the largest is given. An NQR line leaves out the hyperfine field of that order, which would split it."], "caution": "Some of these results are doubtful; see the notes after them.", "values": {"sites": {"Th1": {"Vzz_1e21_V_per_m2": -4.55, "asymmetry": 0.0, "isotope": "229Th", "quadrupole_coupling_size_MHz": 342, "highest_NQR_line_MHz": 103}, "Th2": {"Vzz_1e21_V_per_m2": 25.7, "asymmetry": 0.0, "isotope": "229Th", "quadrupole_coupling_size_MHz": 1934, "highest_NQR_line_MHz": 580}, "Ni1": {"Vzz_1e21_V_per_m2": -5.0, "asymmetry": 0.0, "Vzz_axis": "along c", "isotope": "61Ni", "quadrupole_coupling_size_MHz": 19.6, "highest_NQR_line_MHz": 9.79}, "Ni2": {"Vzz_1e21_V_per_m2": -2.09, "asymmetry": 0.0, "Vzz_axis": "along c", "isotope": "61Ni", "quadrupole_coupling_size_MHz": 8.18, "highest_NQR_line_MHz": 4.09}, "Ni3": {"Vzz_1e21_V_per_m2": -2.52, "asymmetry": 0.0, "Vzz_axis": "along c", "isotope": "61Ni", "quadrupole_coupling_size_MHz": 9.88, "highest_NQR_line_MHz": 4.94}, "Ni4": {"Vzz_1e21_V_per_m2": -3.78, "asymmetry": 0.25, "Vzz_axis": "at right angles to c", "isotope": "61Ni", "quadrupole_coupling_size_MHz": 14.8, "highest_NQR_line_MHz": 7.47}, "Ni5": {"Vzz_1e21_V_per_m2": -5.1, "asymmetry": 0.72, "Vzz_axis": "at right angles to c", "isotope": "61Ni", "quadrupole_coupling_size_MHz": 20.0, "highest_NQR_line_MHz": 10.8}}}, "structure": {"cell": {"a": 4.953, "c": 36.733}, "sites": [["Th", "6c", 0, 0, 0.355], ["Th", "6c", 0, 0, 0.4506], ["Ni", "3a", 0, 0, 0], ["Ni", "6c", 0, 0, 0.1122], ["Ni", "6c", 0, 0, 0.2213], ["Ni", "9d", 0.5, 0, 0.5], ["Ni", "18h", 0.1663, 0.8337, 0.7244]], "relaxed_in": "r²SCAN", "starting_structure": "a calculated one from the Materials Project"}, "ground_state": {"method": "r²SCAN", "program": "our DFT code", "energy_above_hull_meV_per_atom": 0, "magnetic_order": "ferromagnetic", "kind_of_order_is_decided_in_this_method": false}, "notes_on_the_results": {"notes": ["By Löwdin's projections, Ni1's d orbitals hold 8.83 electrons, and dxy + dx²−y² − (dxz + dyz)/2 − dz² is +0.05, with z along the axis of Vzz; Ni4's d orbitals hold 8.82 electrons, and dxy + dx²−y² − (dxz + dyz)/2 − dz² is +0.05, with z along the axis of Vzz; Ni5's d orbitals hold 8.83 electrons, and dxy + dx²−y² − (dxz + dyz)/2 − dz² is +0.03, with z along the axis of Vzz. These counts move charge from anions to cations, so they compare only between sites with like neighbours, and to about 0.03 electron. A positive imbalance makes Vzz more positive, but uneven p orbitals, which aren't counted, often outweigh it.", "The gradient at Ni1, Ni2, Ni3, Ni4 and Ni5 is less sure than the known error says. In our repeats of gradients over 0.3 × 10²¹ V/m² that passed our other checks, our DFT code's and VASP's sizes differed by over a quarter at 17 of 48 sites of Ni and 12 of 44 of Ir, against 4% of all others.", "At Th1 and Th2, a coarser mesh of k-points may change the gradient by up to a quarter, or by 0.04 × 10²¹ V/m² where it is small.", "The remaining notes are on the crystal's structure and ground state.", "The magnetic order is undecided, since the lowest states are too close to rank with confidence. DFT often gives a metal weak moments that the real one lacks, so this one's may not be real."]}, "run_times": {"this_property": ["Our DFT code, r²SCAN single point with electric field gradients, 2 runs (18 atoms, spin-polarised): 1.8 min (432 k-points) and 1.9 min (784 k-points) on 16 vCPUs (AMD EPYC).", "Our DFT code, r²SCAN single point (18 atoms, 400 k-points, spin-polarised): 88 s on 16 vCPUs (AMD EPYC).", "Together these used 81 vCPU-minutes."]}}